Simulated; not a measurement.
{"formula": "LiTlPu2Te4", "space_group": "Cm", "property": "magnetic ground state among collinear orders", "method": {"name": "r²SCAN+rVV10", "program": "dft", "known_error": "On compounds of Ce, Yb and the actinides in our tests, it told rightly whether a magnet has a net moment or is an antiferromagnet in 29 of 41, and gave moments to 30 of 43 that have no magnetic order. Its competing phases and elements may have used any of our builds. Put on one zero, their energies agreed within 0.13 meV per atom in nine of ten, but about one magnetic run in fifty ended in another state."}, "notes": ["The moments are spins alone, and a site's is that within a sphere whose radius is about 0.4 of its atom's shortest bond.", "A label such as Pu2 counts that element's sites, in the structure's order.", "The values with spin–orbit coupling rest on a further run, with no atom moved and the spins started along c. All the others leave it out. A small change in an actinide's spin doesn't show that the coupling matters little.", "A partly filled 5f shell has several states in r²SCAN, and a calculation can end in one that is up to 0.1 eV per atom above the lowest, with another gap and another ranking of the magnetic orders. An order of the 5f electrons can distort a crystal far more here than it really does: in our tests it strained a cubic one by 3.5%.", "The moments on plutonium are the spins alone, without the orbital moment, which opposes the spin and is usually as large or larger. The real moments on plutonium, and their order, may be quite different, or they may vanish. With five 5f electrons plutonium's real moment is about 1 μB at most, and with six it is zero, so a larger spin here doesn't mean a larger real moment.", "With moments on an open 5f shell, the gap in r²SCAN+rVV10 was typically one to two thirds of HSE06's in our tests, both without spin–orbit coupling, which may narrow them.", "With spin–orbit coupling a gap in r²SCAN+rVV10 is usually too narrow, so it needn't be nearer the real one than the gap without."], "caution": "Some of these results are doubtful; see the notes after them.", "structure": {"cell": {"a": 14.908, "b": 4.546, "c": 15.618, "beta": 90.02}, "sites": [["Li", "2a", 0, 0, 0], ["Li", "2a", 0.3139, 0, 0.5002], ["Tl", "2a", 0.0426, 0, 0.4791], ["Tl", "2a", 0.2665, 0, 0.9778], ["Pu", "2a", 0.5127, 0, 0.1832], ["Pu", "2a", 0.5301, 0, 0.8099], ["Pu", "2a", 0.7796, 0, 0.3092], ["Pu", "2a", 0.7968, 0, 0.6845], ["Te", "2a", 0.141, 0, 0.258], ["Te", "2a", 0.1677, 0, 0.757], ["Te", "2a", 0.4141, 0, 0.3578], ["Te", "2a", 0.4317, 0, 0.6331], ["Te", "2a", 0.599, 0, 0.0007], ["Te", "2a", 0.7133, 0, 0.5009], ["Te", "2a", 0.8791, 0, 0.1317], ["Te", "2a", 0.8968, 0, 0.8586]], "relaxed_in": "r²SCAN+rVV10", "starting_structure": "a calculated one from the Alexandria database"}, "values": {"magnetic_order": "ferrimagnetic", "kind_of_order_is_decided_in_this_method": true, "net_moment_μB_per_formula_unit": 5.0, "magnetisation_T": 0.22, "site_moments_μB": {"Pu2": 4.97, "Pu4": 4.95, "Pu3": 4.96, "Pu1": -4.96, "Te2": -0.1, "Te6": -0.05, "Te8": -0.07, "Te4": -0.08}, "with_spin_orbit": {"sizes_of_spin_moments_μB": {"Pu": 4.78}, "net_spin_moment_μB_per_formula_unit": 4.87}, "without_it_on_the_same_k_points": {"sizes_of_spin_moments_μB": {"Pu": 4.96}, "net_spin_moment_μB_per_formula_unit": 5.0}}, "ground_state": {"method": "r²SCAN+rVV10", "program": "dft", "energy_above_hull_meV_per_atom": 31}, "notes_on_the_results": {"notes": ["By their coarse meshes of k-points, the list's energies can be several meV off.", "The crystal's structure is within 0.1 Å of space group Cmc2_1.", "The crystal's relaxation began in space group Cmcm with 16 atoms in the primitive cell, and didn't keep that symmetry.", "Spins are opposed in all of the Pu1–Pu3 pairs at 4.44 Å and in none of the Pu1–Pu1 pairs at 4.55 Å. The pairs that Te bridges at over 140° are Pu–Te–Pu at 6.35 Å (173 to 174°), half opposed.", "This is the lowest state found from 13 collinear starts. The list's distances and energies, per Pu, are from rougher runs with fewer k-points, on the structure relaxed from parallel spins. With the two compared states relaxed and with the full k-points, this state lies 9.7 meV per Pu below parallel spins. The order that is lowest in the list ends 5.7 meV per Pu above this one. The list leaves out further states, from +1.2 up. In the list, the states at 0 and +9.6 are metals.", "This order ends lower than in the list, after a relaxation that shifts atoms by up to 0.29 Å.", "The ground state's band edges weren't searched for again with spin–orbit coupling, so its gap with that may be too wide."]}}